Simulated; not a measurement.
{"film": "amorphous In–Ga–Zn oxide (In:Ga:Zn = 1:3:6)", "defect": "one added H", "method": "Plane-wave PAW DFT in VASP 6.6.1, with the potentials In_d, Ga_d_GW, Zn, O and H, at 450 eV, in a periodic amorphous cell of about 72 metal atoms, made self-consistent at the one k-point (¼, ¼, ¼). Each run begins with a rough one in PBEsol, which in a charged cell gives a BRMIX warning, as it starts from neutral atoms. Every run is a single point at a structure that r²SCAN relaxed in our DFT code, in a cell that a learned potential had quenched. A defect's structure is a minimum from a search about one site. It needn't be the lowest there, nor its charge the stable one. The cell has one defect for about 100 O, and a uniform background cancels any charge. Its O are matched to the perfect film's by the least movement, which also names any vacant site, and a distance from the defect is from the nearest of that site and its H. r²SCAN and LAK are meta-GGAs, and HSE06 is a screened hybrid. A quadrupole coupling, as NMR sees it, is C_Q = eQV_zz/h, where V_zz is the largest principal value in size of the electric field gradient at the nucleus, with the atoms at rest and no spin. η is that tensor's asymmetry, from 0 to 1, and near 1 the sign of C_Q means little. Q is 2.85783 for ²H, −25.58 for ¹⁷O, 772 for ¹¹⁵In, 107 for ⁷¹Ga and 122 for ⁶⁷Zn, in mb (Pyykkö, Mol. Phys. 116, 1328, 2018), the last good to 8%. The cores are frozen, so their polarisation is left out. The atoms described are any H, any hydroxyl's O, the nearest metal to any H on metal and, where electrons are trapped, the nearby metal or pair of metals whose spheres gain most s electrons in r²SCAN. Beside an H, those must also match the metals that hold the electrons in our DFT code. If that leaves no O or no metal, the most changed one is added, which is that within 4 Å whose 1s level the defect moves most, up or down. In, Ga and Zn count as bonded to O within 2.65, 2.35 and 2.5 Å, and to H within 2.45, 2.2 and 2.25, and H to O within 1.3.", "film's_making": "The film is modelled by 8 cubic, periodic and stoichiometric cells of 154 atoms, with no surface and no hydrogen of their own. A learned potential cooled each from a melt, at 10 K/ps from 1,900 to 700 K, at no pressure. r²SCAN relaxed the cells to zero pressure, though a cube keeps a shear stress of about 1 GPa, and aged them: it put a vacancy (neutral, and +2) or a proton at each O, or a hydride beside each metal atom, relaxed, undid that and relaxed again, and kept any form that was over 0.04 eV lower with no O–O or metal–metal bond. A wider search can still find lower ones. A sputtered or ALD film isn't made so, and its structure may differ.", "known_errors": "Against PySCF's r²SCAN with all electrons in 11 small molecules, the gradients at In, Ga and Zn were on average 10 to 12% too small with the usual potentials, and 2 to 4% with semicore ones, which free the next s and p shells. With either they were about 4% too small at O, and 3% too large at H. In four cells of amorphous InGaZnO₄, semicore potentials raised In's by 10%, Ga's by 9% and Zn's by 4%. No value here is corrected for that. In five defects' cells with the usual potentials, a cutoff of 600 eV or four k-points moved an element's in r²SCAN by under 1% on average. No larger cell was tried, and no second code has repeated a film.", "lab_check": "Against seven measured couplings of Zn, Ga and O in crystalline oxides and hydroxides, r²SCAN's median miss was 20%, which misses our bar of 15%, LAK's 20% and HSE06's 18%. r²SCAN's were 20 to 26% too small at three Ga, 43% at the one Zn, and up to 17% too large at three O. With semicore potentials, which we tried afterwards, its median miss was 18%. We found none at In or H, or in a film.", "series": "Quadrupole couplings: added H atoms in amorphous In–Ga–Zn oxide (In:Ga:Zn = 1:3:6)", "cell": {"name": "cell 1, site 99", "atoms_with_no_defect": "In7 Ga21 Zn42 O84", "side_Å": 12.53, "film's_density_g/cm³": 5.44}, "charge": "−1", "hydrogen_is": "a hydroxyl", "atoms_within_4_Å_of_the_defect_or_described_below,_by_their_numbers_in_this_cell,_xyz_in_Å": "H 154: 0.00 0.00 0.00; O 70: 0.91 -0.23 -0.25; O 82: -2.09 0.16 0.61; Zn 62: 0.83 -2.22 0.09; Zn 55: 1.85 0.67 1.37; O 133: -0.64 1.93 -1.49; O 129: 0.46 1.95 1.60; In 3: 0.58 0.54 -2.51; Zn 34: -2.30 0.84 -1.18; Zn 30: -1.35 1.38 1.95; Zn 44: 0.37 2.89 -0.03; O 102: -0.12 -2.46 1.76; O 103: 0.20 -2.76 -1.69; Zn 40: -0.02 -1.10 3.14; Zn 49: -0.93 -1.48 -2.98; O 99: 1.89 -0.51 2.92; O 137: 2.26 2.70 -1.00; O 79: -2.66 -0.62 -2.53; O 120: 3.69 0.60 0.65; O 131: 2.79 -2.54 0.51; Ga 21: -3.58 -0.82 1.07; O 117: -0.77 0.60 3.74; Zn 60: 3.71 -1.13 -0.49", "about_this_form": ["Its H is bonded as at charge +1, and metals nearby trap the two further electrons. Except in Ga-rich films with no In, such forms nearly always lie over their site's form at +1 in HSE06, even with the Fermi level at the conduction edge."], "nuclei": [{"nucleus": "²H of atom 154", "is": "a hydroxyl's H", "neighbours_(and_how_many_O_each_metal_has)": "nearest O at 0.976 and 2.18 Å; its O has Zn at 2.02 Å (5 O), Zn at 2.08 Å (4 O), In at 2.41 Å (3 O)", "C_Q_MHz": {"r²SCAN": 0.267, "LAK": 0.267, "HSE06": 0.269}, "η": {"r²SCAN": 0.03, "LAK": 0.03, "HSE06": 0.03}}, {"nucleus": "¹⁷O of atom 70", "is": "a hydroxyl's O", "neighbours_(and_how_many_O_each_metal_has)": "Zn at 2.02 Å (5 O), Zn at 2.08 Å (4 O), In at 2.41 Å (3 O); H at 0.976 Å", "from_the_defect_Å": 0.98, "in_the_perfect_film": "Zn at 1.95 Å (4 O), Zn at 2.04 Å (4 O), In at 2.04 Å (4 O), Zn at 2.07 Å (5 O)", "moved_from_there_Å": 0.77, "in_the_perfect_film_in_r²SCAN": {"C_Q_MHz": -3.54, "η": 0.27}, "C_Q_MHz": {"r²SCAN": -5.98, "LAK": -6.38, "HSE06": -5.99}, "η": {"r²SCAN": 0.27, "LAK": 0.24, "HSE06": 0.27}}, {"nucleus": "¹¹⁵In of atom 3", "is": "a metal with a share of the trapped electrons", "neighbours": "O at 2.06, 2.11 and 2.41 Å; nearest metal Zn at 2.57 Å", "from_the_defect_Å": 2.63, "in_the_perfect_film": "O at 2.02, 2.04, 2.09 and 2.13 Å; nearest metal Zn at 3.21 Å", "moved_from_there_Å": 1.02, "s_electrons_gained_in_r²SCAN": 0.17, "in_the_perfect_film_in_r²SCAN": {"C_Q_MHz": -227, "η": 0.73}, "C_Q_MHz": {"r²SCAN": 437, "LAK": 441, "HSE06": 460}, "η": {"r²SCAN": 0.08, "LAK": 0.03, "HSE06": 0.05}}], "other_atoms_within_4_Å": {"columns": "the atom (and its neighbours), its distance from the defect in Å, C_Q in MHz in the perfect film in r²SCAN, the same here in r²SCAN, LAK and HSE06, and η here in r²SCAN", "rows": ["O 82 (GaZn2) 2.18 4.42 3.99 3.69 4.15 0.51", "Zn 62 (5 O, was 4 O) 2.37 19.9 -12.7 -13.0 -13.1 0.27", "Zn 55 (4 O) 2.40 24.6 24.9 25.5 25.4 0.67", "O 133 (InZn3) 2.52 1.87 1.22 1.17 1.24 0.73", "O 129 (Zn3) 2.57 4.37 3.86 3.64 3.94 0.71", "Zn 34 (4 O) 2.71 -12.5 -11.9 -11.9 -12.2 0.48", "Zn 30 (4 O) 2.75 25.2 25.2 25.5 25.6 0.44", "Zn 44 (4 O, was 3 O) 2.91 55.8 23.3 23.7 23.8 0.82", "O 102 (GaZn3) 3.03 2.89 2.62 2.45 2.71 0.25", "O 103 (GaZn3) 3.24 2.37 2.31 2.19 2.38 0.54", "Zn 40 (4 O) 3.32 -14.4 -17.1 -17.3 -18.0 0.67", "Zn 49 (3 O, was 4 O) 3.45 29.6 14.4 14.5 14.5 0.25", "O 99 (Zn4) 3.51 1.65 1.66 1.62 1.68 0.81", "O 137 (Ga2Zn, was InGa2) 3.66 5.37 4.90 4.58 5.06 0.55", "O 79 (Zn4) 3.72 3.15 2.79 2.64 2.90 0.09", "O 120 (GaZn3) 3.79 2.65 2.09 1.91 2.21 0.93", "O 131 (GaZn3) 3.81 -2.27 -2.15 -2.07 -2.22 0.32", "Ga 21 (4 O) 3.83 18.7 18.4 18.3 18.9 0.31", "O 117 (Zn4) 3.86 2.76 2.97 2.92 2.98 0.60", "Zn 60 (4 O, was 5 O) 3.91 -20.5 18.1 18.5 18.5 0.73"]}, "run_times": ["r²SCAN ground state, with core levels and field gradients, in VASP, 2 runs (154 to 155 atoms): 390 to 414 s each on 16 vCPUs (Intel Xeon).", "LAK ground state, with core levels and field gradients, in VASP (155 atoms): 675 s on 16 vCPUs (AMD EPYC).", "HSE06 ground state, with core levels and field gradients, in VASP (155 atoms): 2,528 s on 16 vCPUs (AMD EPYC)."]}